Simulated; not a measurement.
{"formula": "Tl3Cu2Br2Cl5", "space_group": "I4/mmm", "property": "orbital make-up of the electronic states", "method": {"name": "r²SCAN+U+rVV10 (U = 3 eV on Cu), with Löwdin's projections of the states", "program": "our DFT code", "known_error": "In our tests on eleven compounds of Cr to Ni, VASP's U, which acts on other orbitals than our DFT code's, gave the d states 1 to 9 points more of the valence edge, in one made the lowest empty state another band's, and moved the d states' centre up by up to 0.4 eV and the anion's p down by up to 0.6 in the five where those were compared, while another choice of orbitals often changes a share by 10 to 60% of itself."}, "notes": ["Our DFT code projects the states on free atoms' orbitals, made orthogonal by Löwdin's method, and our own script averages over energy, so counts and shares are approximate.", "A shell's centre is the mean energy of the middle 80% of its filled states, over all its element's atoms, and its marks are the means around their 10% and 90% points. Its count includes its share of the bonds, so a formally empty shell has one too.", "Energies are from the Fermi level, and states are counted down to −12 eV, or −17 for Tl 6s, Tl 6p, Br 4p and Cl 3p. A shell may have gaps between its marks, so its centre is a mean and needn't be a level. Weight in a distant band can pull a mark far out, and the centre too.", "The U lowers the filled states of the shell that it acts on and raises the empty ones, so these figures depend on its size.", "Densities of states are of both spins, and are converged to about 5%, except beside narrow peaks and in dips. Those at the Fermi level are averaged over about 0.1 eV, so beside a steep edge they take in its tail.", "The rest of the states lies in shells that aren't named, such as most elements' outer s, or in no orbital, as between the atoms. Most metals' empty p shells aren't projected on, so their neighbours' counts and shares take in part of that weight.", "These states are calculated without spin–orbit coupling, which would split Br 4p and Tl 6p.", "The remaining notes are on the crystal's structure and ground state.", "r²SCAN+U+rVV10 can choose the wrong magnetic order, or give one to a crystal that really has none."], "caution": "The crystal's structure or ground state is in some doubt; see the notes after the results.", "structure": {"cell": {"a": 4.878, "c": 25.089}, "sites": [["Tl", "2a", 0, 0, 0], ["Tl", "4e", 0, 0, 0.1766], ["Cu", "4e", 0, 0, 0.4054], ["Br", "4e", 0, 0, 0.3068], ["Cl", "2b", 0, 0, 0.5], ["Cl", "8g", 0, 0.5, 0.0927]], "relaxed_in": "r²SCAN+U+rVV10 (U = 3 eV on Cu)", "starting_structure": "a calculated one from the Alexandria database"}, "values": {"filled_shells": {"Tl 6s": {"electrons_per_atom": 1.9, "centre_eV": -3.3, "lower_mark_eV": -5.1, "upper_mark_eV": -0.7}, "Tl 6p": {"electrons_per_atom": 0.8, "centre_eV": null, "lower_mark_eV": null, "upper_mark_eV": -1.4}, "Cu 3d": {"electrons_per_atom": 9.5, "centre_eV": -3.31, "lower_mark_eV": -4.7, "upper_mark_eV": -1.5}, "Br 4p": {"electrons_per_atom": 5.4, "centre_eV": -1.86, "lower_mark_eV": -4.2, "upper_mark_eV": -0.7}, "Cl 3p": {"electrons_per_atom": 5.5, "centre_eV": -2.55, "lower_mark_eV": -5.0, "upper_mark_eV": -1.0}}, "states_at_the_fermi_level_per_eV_per_atom": 0.16, "mean_states_per_eV_per_atom_in_ranges_from_the_fermi_level": {"−1.5 to 0 eV": 0.95, "−0.3 to 0 eV": 0.21, "0 to 0.3 eV": 0.15, "0 to 1.5 eV": 0.11}, "shares_at_the_fermi_level_percent": {"Cl 3p": 42, "Cu 3d": 37, "Br 4p": 13, "Tl 6s": 4, "Tl 6p": 1, "the rest": 3}, "states_at_the_fermi_level_per_eV_per_atom_of_its_element": {"Tl 6s": 0.026, "Tl 6p": 0.005, "Cu 3d": 0.35, "Br 4p": 0.12, "Cl 3p": 0.16}}, "ground_state": {"method": "r²SCAN+U+rVV10", "program": "our DFT code", "energy_above_hull_meV_per_atom": 26, "magnetic_order": "antiferromagnetic"}, "notes_on_the_results": {"notes": ["Part of Tl 6p lies far down, among the s bands, which pull its lower mark down to −15.0 eV, and can pull its centre too, which comes out at −5.19 eV, so neither is given as a value.", "Within 1.5 eV of the Fermi level the density of states, per eV and atom and averaged over about 0.1 eV, is highest (1.89) at −1.25 eV. It stays above half of that from −2.48 to −0.83 eV, which reaches beyond those 1.5 eV. Within 1.5 eV of the Fermi level it is lowest (0.000) at the upper end of that range.", "The remaining notes are on the crystal's structure and ground state.", "The electrons with a U may settle in several states, and this is the lowest that a search found in this cell.", "The crystal comes out as a metal with its U, which suits insulators: a U favours moments, and an order of charges or orbitals that would open a gap can be missed."]}, "run_times": {"this_property": ["Our DFT code, r²SCAN+U+rVV10 single point with density of states (12 atoms, 8×8×8 k-mesh, 14×14×14 k-mesh for the density of states, spin-polarised): 4.6 min on 16 vCPUs (Intel Xeon)."]}}